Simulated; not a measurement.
{"formula": "SrLaCrSnO6", "space_group": "Pc", "property": "band gap", "method": {"name": "HSE06, without phonons or spin–orbit coupling, but for the values that name the coupling", "program": "dft", "known_error": "In our tests on 44 magnetic insulators of 3d metals, HSE06 missed the measured gap, mostly an edge of absorption, by 0.7 eV on average, and was usually too wide."}, "notes": ["The least direct gap is taken within one spin.", "Excitations within a partly filled d shell can absorb light far below this gap.", "That is with the moments along c, and is only an estimate, since a magnet's band edges may be other states in the two methods.", "Coordinates of k are in the reciprocal axes of the conventional cell.", "The remaining notes are on the crystal's structure and ground state.", "r²SCAN+U can choose the wrong magnetic order, or give one to a crystal that really has none."], "values": {"band_gap_eV": 3.78, "gap_type": "indirect, but nearly direct", "valence_top_at": "zone-boundary point k = (0.5, 0.5, −0.5)", "conduction_bottom_at": "Γ", "least_direct_gap_eV": 3.79, "least_direct_gap_at": "zone-boundary point k = (0.5, 0.5, −0.5)", "band_gap_with_spin_orbit_eV": 3.78, "sizes_of_the_largest_moments_within_atomic_spheres_μB": {"Cr": 2.45}}, "structure": {"cell": {"a": 5.622, "b": 5.633, "c": 9.716, "beta": 125.2}, "sites": [["Sr", "2a", 0, 0.2256, 0], ["La", "2a", 0.4856, 0.2831, 0.4989], ["Cr", "2a", 0.2449, 0.2493, 0.7498], ["Sn", "2a", 0.7446, 0.247, 0.2495], ["O", "2a", 0.0094, 0.4717, 0.7866], ["O", "2a", 0.0749, 0.0323, 0.2899], ["O", "2a", 0.4284, 0.4767, 0.2126], ["O", "2a", 0.4876, 0.0399, 0.7095], ["O", "2a", 0.5558, 0.2685, 0.9959], ["O", "2a", 0.9186, 0.2393, 0.5029]], "relaxed_in": "r²SCAN+U (U = 1 eV on Cr)", "starting_structure": "a guess, made by putting other elements into a known structure and scaling its cell"}, "ground_state": {"method": "r²SCAN+U", "program": "dft", "energy_above_hull_meV_per_atom": 30, "band_gap_eV": 2.44, "band_gap_with_spin_orbit_eV": 2.44, "magnetic_order": "ferromagnetic"}, "notes_on_the_results": {"notes": ["Both edges belong to the majority spin.", "Spin–orbit coupling doesn't change the gap in r²SCAN+U on this structure, and so is taken not to change HSE06's.", "The remaining notes are on the crystal's structure and ground state.", "The gap depends on the magnetic order: on the k-points of the final runs in r²SCAN+U, an order with opposed spins at +0.7 meV per Cr has a gap about 0.3 eV wider than the given order's."]}, "run_times": {"this_property": ["HSE06 single point with band energies (20 atoms, 36 k-points, bands at 6 k-points, spin-polarised): 3.4 min on 16 vCPUs (AMD EPYC)."]}}